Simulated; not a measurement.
{"formula": "CsPb2Br5", "space_group": "I4/mcm", "property": "an insulator's quasiparticle gap, as photoemission measures it", "method": {"name": "G₀W₀, starting from the crystal as relaxed in r²SCAN+rVV10", "program": "dft", "settings": {"start": "r²SCAN"}, "as_run": ["G₀W₀ from r²SCAN, by the DFT code, on the structure that r²SCAN+rVV10 relaxed in the DFT code, with the screening's full dependence on frequency and without spin–orbit coupling or phonons."], "by_quantity": ["band gap, least direct gap: G₀W₀ from r²SCAN"], "in_general": "One step of many-body perturbation theory corrects a starting functional's band edges for screened exchange and correlation. Excitons, phonons and spin–orbit coupling, which usually lower absorption edges, are left out. Started from r²SCAN it averaged 0.1 eV above 24 simple solids' measured gaps, and started from HSE06 0.3, scattering by 0.2. From r²SCAN, shallow filled d levels left gaps too narrow, by 1.4 eV in CuCl and 0.5 in ZnO, probably partly because our basis is incomplete. The DFT code calculates the quasiparticle levels. Our own scripts extrapolate them in plane waves and k-points, interpolate the corrections onto the crystal's denser bands, and for heavy atoms may estimate spin–orbit coupling from its effect in r²SCAN."}, "notes": ["G₀W₀ from r²SCAN, by the DFT code, on the structure that r²SCAN+rVV10 relaxed in the DFT code, with the screening's full dependence on frequency and without spin–orbit coupling or phonons."], "structure": {"cell": {"a": 8.452, "c": 14.983}, "sites": [["Cs", "4a", 0, 0, 0.25], ["Pb", "8h", 0.1653, 0.6653, 0], ["Br", "4c", 0, 0, 0], ["Br", "16l", 0.1527, 0.6527, 0.3691]], "relaxed_in": "r²SCAN+rVV10", "starting_structure": "a calculated one from the Materials Project"}, "values": {"band_gap_by_G₀W₀_from_r²SCAN_in_eV": 4.81, "least_direct_gap_by_G₀W₀_from_r²SCAN_in_eV": 5.05, "excess_of_the_least_direct_gap_over_the_band_gap_by_G₀W₀_from_r²SCAN_in_eV": 0.24}, "notes_on_the_results": {"notes": ["Band gap by G₀W₀: 4.81 eV, indirect, from a point near k = (0.53, 0, 0.02) to the zone-boundary point k = (0, 0, 1). The least direct gap is 5.05 eV, at a point near k = (0.09, 0.09, 0.93). Here k is in the reciprocal axes of the conventional cell.", "In r²SCAN without rVV10, G₀W₀'s two edge states lie 3.43 eV apart. With bare exact exchange in place of r²SCAN's exchange and correlation they would lie 9.7 eV apart, so screening takes back 4.9 eV. The quasiparticles' weights Z are 0.78 at the top and 0.82 at the bottom.", "Convergence: 16 k-points, with the screening and the empty bands cut off at 100 eV, give an unconverged 4.50 eV. Extrapolating the mesh, from 4 and 16 points, changes that by −0.02 eV. Extrapolating the basis, by runs with harder PAW files and cutoffs of up to 260 eV on a coarser mesh, and by a remainder that is fitted to higher cutoffs in small cells, changes it by +0.33 eV. The numerical error is about ±0.07 eV, mostly from the basis.", "Spin–orbit coupling narrows r²SCAN's gap by 0.60 eV, and with its effect on each edge G₀W₀ would give about 4.21 eV."], "on_the_method": {"caveats": ["The numerical error is about ±0.07 eV, mostly from the basis."], "uncertainty_of_the_calculation": {"band gap": "0.07 eV"}}}, "run_times": {"this_calculation": ["G₀W₀@r²SCAN quasiparticle energies with their ground state, 3 runs (16 atoms): from 15 s (1 k-point, 1,287 bands, 100 eV screening cutoff) to 56 s (1 k-point, 1,446 bands, 105 eV screening cutoff) on 4 vCPUs (AMD EPYC), summing to 1.9 min.", "G₀W₀@r²SCAN quasiparticle energies with their ground state, 2 runs (16 atoms): 28 s (16 k-points, 1,287 bands, 100 eV screening cutoff) and 81 s (1 k-point, 2,714 bands, 165 eV screening cutoff) on 16 vCPUs (AMD EPYC).", "G₀W₀@r²SCAN quasiparticle energies with their ground state (16 atoms, 1 k-point, 5,233 bands, 260 eV screening cutoff): 89 s on 60 vCPUs (AMD EPYC).", "r²SCAN+rVV10 single point with band energies, 2 runs (16 atoms, 16 k-points): 6 s (bands at 4 k-points) and 7 s (bands at 2 k-points) on 4 vCPUs (AMD EPYC).", "r²SCAN single point, 2 runs (16 atoms): 6 s (16 k-points) and 13 s (75 k-points) on 4 vCPUs (AMD EPYC).", "r²SCAN single point with band energies, 4 runs (16 atoms, 16 k-points): from 6 s (bands at 38 k-points) to 30 s (bands at 35 k-points) on 16 vCPUs, summing to 61 s.", "r²SCAN single point with band energies (16 atoms, 16 k-points, bands at 4 k-points): 6 s on 4 vCPUs (AMD EPYC).", "r²SCAN+SOC single point with band energies (16 atoms, 16 k-points, with a search for the band edges over many further k-points): 52 s on 16 vCPUs (Intel Xeon).", "Together these used 2.6 vCPU-hours."]}}